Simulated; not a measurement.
{"formula": "NbVNiPt", "space_group": "Pmmm", "property": "orbital make-up of the electronic states", "method": {"name": "r²SCAN, with Löwdin's projections of the states", "program": "our DFT code", "known_error": "In our tests on 61 crystals, our DFT code and VASP agreed within 0.05 eV on a centre and 1 point on a share nine times in ten, but another choice of orbitals often changes a share by 10 to 60% of itself, and typically moves a centre by 0.1 eV, or by 0.3 for an early metal's d and 0.7 for a metal's p."}, "notes": ["Our DFT code projects the states on free atoms' orbitals, made orthogonal by Löwdin's method, and our own script averages over energy, so counts and shares are approximate.", "A shell's centre is the mean energy of the middle 80% of its filled states, over all its element's atoms, and its marks are the means around their 10% and 90% points. Its count includes its share of the bonds, so a formally empty shell has one too.", "Energies are from the Fermi level, and states are counted down to −12 eV, or −17 for Nb 4d and V 3d. A shell may have gaps between its marks, so its centre is a mean and needn't be a level. Weight in a distant band can pull a mark far out, and the centre too.", "Densities of states are of both spins, and are converged to about 5%, except beside narrow peaks and in dips. Those at the Fermi level are averaged over about 0.1 eV, so beside a steep edge they take in its tail.", "The rest of the states lies in shells that aren't named, such as most elements' outer s, or in no orbital, as between the atoms. Most metals' empty p shells aren't projected on, so their neighbours' counts and shares take in part of that weight.", "These states are calculated without spin–orbit coupling, which would split Pt 5d."], "structure": {"cell": {"a": 3.682, "b": 3.846, "c": 3.954}, "sites": [["Nb", "1a", 0, 0, 0], ["V", "1f", 0.5, 0.5, 0], ["Ni", "1d", 0.5, 0, 0.5], ["Pt", "1g", 0, 0.5, 0.5]], "relaxed_in": "r²SCAN", "starting_structure": "a calculated one from the Alexandria database"}, "values": {"filled_shells": {"Nb 4d": {"electrons_per_atom": 4.4, "centre_eV": -2.67, "lower_mark_eV": -5.6, "upper_mark_eV": -0.6}, "V 3d": {"electrons_per_atom": 3.9, "centre_eV": -1.74, "lower_mark_eV": -4.9, "upper_mark_eV": -0.3}, "Ni 3d": {"electrons_per_atom": 8.8, "centre_eV": -2.13, "lower_mark_eV": -3.9, "upper_mark_eV": -1.0}, "Pt 5d": {"electrons_per_atom": 8.8, "centre_eV": -4.46, "lower_mark_eV": -5.6, "upper_mark_eV": -2.0}}, "states_at_the_fermi_level_per_eV_per_atom": 0.7, "mean_states_per_eV_per_atom_in_ranges_from_the_fermi_level": {"−1.5 to 0 eV": 1.11, "−0.3 to 0 eV": 0.76, "0 to 0.3 eV": 0.71, "0 to 1.5 eV": 0.87}, "shares_at_the_fermi_level_percent": {"V 3d": 40, "Nb 4d": 23, "Ni 3d": 20, "Pt 5d": 10, "the rest": 8}, "states_at_the_fermi_level_per_eV_per_atom_of_its_element": {"Nb 4d": 0.63, "V 3d": 1.11, "Ni 3d": 0.56, "Pt 5d": 0.28}}, "ground_state": {"method": "r²SCAN", "program": "our DFT code", "energy_above_hull_meV_per_atom": 73, "magnetic_order": "none"}, "notes_on_the_results": {"notes": ["Within 1.5 eV of the Fermi level the density of states, per eV and atom and averaged over about 0.1 eV, is highest (1.59) at the lower end of that range. Within 1.5 eV of the Fermi level it is lowest (0.62) at +1.10 eV."]}, "run_times": {"this_property": ["Our DFT code, r²SCAN single point with density of states (4 atoms, 810 k-points, 5,202-point k-mesh for the density of states): 42 s on 4 vCPUs (Intel Xeon)."]}}